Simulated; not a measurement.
{"formula": "YNiSiN", "space_group": "P4/nmm", "property": "optical response and colour of a metal", "method": {"name": "r²SCAN", "program": "dft", "known_error": "In our tests on 21 metals, its reflectance near 633 nm missed the measured one by 4 percentage points in the median, but by 19 to 28 in copper, TiN and AuAl₂, and in an earlier test by 38 in VN."}, "notes": ["The spectrum is that of independent particles, without local fields or spin–orbit coupling. The free electrons' damping isn't calculated, but taken as 0.1 eV. The transitions between bands are smeared by 0.1 eV, and their lifetimes, which would smooth peaks and dips, are left out.", "A reflectance is a flat surface's at normal incidence, and the colour is that of its mirror reflection in daylight. They and ε are means over polarisations. The film is free-standing and has that mean ε, and the sunlight is AM1.5G. The sphere is far smaller than the wavelength, and a value for a range is a mean over photon energy. The dip is the lowest clear local minimum from 390 to 750 nm, and its place is only rough.", "The lowest plasmon is taken as the first energy at which ε₁ rises through zero with an ε₂ under 2, or under 5 if that zero is sharp. The strongest peak of energy loss can lie far higher. Over 8 eV ε₁ often grazes zero, so the plasmon can be many eV wide, and another zero could have counted. Its energy hasn't been tested against measurement."], "values": {"unscreened_plasma_energy_of_free_electrons_eV": 3.63, "least_unscreened_plasma_energy_over_polarisations_eV": 2.97, "polarisation_of_plasmon_and_onset": "across c", "lowest_plasmon_eV": 16.92, "interband_onset_eV": null, "reflectance_percent": {"450 nm": 30, "550 nm": 27, "633 nm": 23, "650 nm": 22}, "permittivity_at_633_nm": {"ε1": 4.1, "ε2": 4.7}, "dip_in_reflectance": {"wavelength_nm": 650, "reflectance_percent": 22}, "interband_ε2": {"0.5 eV": 32, "0.75 eV": 22, "1 eV": 9.9, "1.25 eV": 12, "1.5 eV": 6.6, "2 eV": 4.6, "3 eV": 9.2, "5 eV": 7.0}, "colour_CIELAB": {"L*": 59, "a*": -3, "b*": -5, "C*": 6}, "sunlight_absorbed_by_an_opaque_piece_percent": 59, "daylight_through_a_10_nm_film_percent": 56, "width_of_hyperbolic_range_eV": 0.0, "absorption_of_a_small_sphere_in_water_um2_per_um3": {"400 to 700 nm": 13, "700 to 1350 nm": 15}, "mean_interband_ε2_from_800_to_2500_nm": 16}, "structure": {"origin_choice": 2, "cell": {"a": 3.633, "c": 8.199}, "sites": [["Y", "2c", 0.25, 0.25, 0.3459], ["Ni", "2a", 0.75, 0.25, 0], ["Si", "2c", 0.25, 0.25, 0.8398], ["N", "2c", 0.25, 0.25, 0.6255]], "relaxed_in": "r²SCAN", "starting_structure": "a calculated one from the Alexandria database"}, "ground_state": {"method": "r²SCAN", "program": "dft", "energy_above_hull_meV_per_atom": 21, "magnetic_order": "none"}, "notes_on_the_results": {"notes": ["The free electrons' plasma energy is 3.63 eV (3.9 across c and 3.0 along c). The plasmon is given for light polarised across c, where the crystal conducts best. That polarisation's ε₁ first rises through zero at 1.71 eV, but with an ε₂ of 4.8 that is too damped to count as a plasmon. With such a loss a zero counts only if its width is under a fifth of its energy, and this one's width is 0.70 eV. The lowest zero that is sharp, or has little loss, is the plasmon at 16.92 eV.", "Up to 8 eV, the mean ε₂ of the transitions between bands has a local peak of 9.1 at 3.5 eV. For light polarised across c, the ε₂ of the transitions between bands is already over 1 at 0.3 eV, the lowest energy that is looked at, so no onset is given. A clear window, in which it stays under 1 just above the plasmon, is looked for only where the plasmon lies under 5 eV.", "At 633 nm, depending on the polarisation, it reflects 20% across c and 27% along c, a contrast of 7 points.", "Between 0.5 and 5 eV, a small sphere of it in water absorbs with its most prominent peak at 1.60 eV, where its cross-section for each volume is 23 μm² per μm³ and ε is −1.6 + 5.9i for the polarisation that absorbs most. By 5 eV that cross-section has risen further, to 43. The sphere's plasmon needs ε₁ near −3.5 and a small ε₂.", "From 4.42 eV to 4.71 eV, ε₁ is negative for one polarisation and positive for another, and that is the widest of several such stretches. But to count as hyperbolic it has to be larger in size than ε₂ in both, and no such range is 0.05 eV wide. Within that stretch it comes nearest at 4.60 eV, where ε is 3.9 + 6.7i across c and −0.70 + 8.0i along c."]}, "run_times": {"this_property": ["r²SCAN single point with independent-particle optics (8 atoms, 576 k-points, 95 bands, k·p interpolation between the k-points): 52 s on 4 vCPUs (AMD EPYC)."]}}